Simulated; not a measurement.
{"formula": "CoCr2O4", "space_group": "Fd-3m", "property": "the electronic and static permittivities, Born charges and optical vibrations at Γ", "method": {"name": "the dielectric response, starting from the crystal as relaxed in RPBE", "program": "our DFT code", "run_in": "RPBE", "as_run": ["Our DFT code calculated the response to a field and the vibrations at Γ by perturbation theory in RPBE, for the relaxed crystal, in its magnetic order."], "by_quantity": ["birefringence: RPBE, of the electrons alone, at long wavelengths; in size", "refractive index: RPBE, of the electrons alone, at long wavelengths"], "in_general": "Perturbation theory gives the electronic permittivity and, except in most magnets, the Born charges. Where it can't take the ground state's functional, another stands in. Harmonic vibrations give the ions' part. Against measurements, r²SCAN's electronic permittivity was typically 5% off (HSE06's 2%), at worst 31% high or 66% low, and the top frequency 3%. Across 120 crystals, r²SCAN's static permittivity was typically 4% off below 20, and 21% above. Our DFT code gives the electrons' response and force constants. A repeat uses VASP. Our own scripts take slopes where runs give only forces or Berry phases, impose symmetry and sum rules, find the modes, and apply Gonze and Lee's formulas.", "caveats": ["In our tests r²SCAN's ε∞ was 7% above measurement in GaAs, but 29% in Cu₂O, whose band edge has d states."]}, "notes": ["Our DFT code calculated the response to a field and the vibrations at Γ by perturbation theory in RPBE, for the relaxed crystal, in its magnetic order."], "caution": "Some of these results are doubtful; see the notes after them.", "structure": {"origin_choice": 2, "cell": {"a": 8.443}, "sites": [["Co", "8a", 0.125, 0.125, 0.125], ["Cr", "16d", 0.5, 0.5, 0.5], ["O", "32e", 0.2618, 0.2618, 0.2618]], "relaxed_in": "RPBE", "starting_structure": "a measured one from the Crystallography Open Database"}, "values": {"electronic_permittivity": 10.31, "static_permittivity": 17.6, "refractive_index": 3.212, "birefringence": 0, "lowest_optical_vibration_at_Γ_in_cm⁻¹": 174, "highest_vibration_at_Γ_without_the_longitudinal_shift_in_cm⁻¹": 596, "highest_vibration_at_Γ_with_the_longitudinal_shift_in_cm⁻¹": 596}, "notes_on_the_results": {"notes": ["Electronic permittivity ε∞, with the ions held: 10.31. Well below the gap and above the vibrations, the mean gives a refractive index of 3.212. In RPBE, whose gaps are usually too narrow, the least direct gap is only 0.89 eV, so the index and the figures that follow from it may be too large. In our tests r²SCAN's ε∞ was 7% above measurement in GaAs, but 29% in Cu₂O, whose band edge has d states.", "Born charges in e, as means over directions: Co +2.45, Cr +3.27 (principal values +2.75, +2.75 and +4.31), O −2.25.", "Static permittivity, with the ions free and the cell held: 17.6. Of the 7.27 that the ions add to the mean, 5.13 comes from the vibration at 417 cm⁻¹ (kinetic energy 68% O and 32% Cr), 0.86 from that at 190 cm⁻¹ (63% Co, 27% Cr and 10% O) and 0.66 from that at 356 cm⁻¹ (75% Cr, 14% O and 11% Co). The polar vibrations' mean frequency, weighted by what each adds and taken over inverse squares, is 346 cm⁻¹.", "Optical vibrations at Γ, without the longitudinal shift, in cm⁻¹: 174 (×3), 184 (×3), 190* (×3), 285 (×2), 356* (×3), 386 (×3), 395 (×3), 414 (×2), 417* (×3), 449 (×3), 449 (×2), 462, 521* (×3), 529 (×3), 572, 596. Those marked * are infrared-active. The lowest one's kinetic energy is 95% Co, and the highest one's 100% O. With the field that a long polar wave brings, the polar vibrations reach 564 cm⁻¹ at most, so the highest frequency is still the 596 of one that isn't polar."], "on_the_method": {"caveats": ["In RPBE, whose gaps are usually too narrow, the least direct gap is only 0.89 eV, so the index and the figures that follow from it may be too large."]}}, "run_times": {"this_calculation": ["Our DFT code, RPBE DFPT Γ-point phonons, permittivity and Born charges with their ground state (14 atoms, 6×6×6 k-mesh, 6×6×6 k-mesh for the field's response in a reduced basis, spin-polarised): 7.7 min on 16 vCPUs (Intel Xeon)."]}}